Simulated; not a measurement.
{"formula": "Sr2YSbO6", "space_group": "P2_1/c", "property": "electric field gradients and quadrupole couplings", "method": {"name": "r²SCAN", "program": "dft", "known_error": "In our tests on 74 crystals, 83 quadrupole couplings of various elements lay typically 10% from the measured ones, and within 25% four times in five, though small ones can be far off."}, "notes": ["The gradients are for atoms at rest. Vzz is the tensor's principal value of largest size. A coupling is the size of eQVzz/h, for the isotope's tabulated quadrupole moment Q (Stone, IAEA, INDC(NDS)-0833, 2021). A site's number counts its element's sites in the structure's order.", "Spin–orbit coupling is left out, which can move the gradients at and beside Sb. In our tests it moved some heavy elements' by next to nothing, and Bi's in Bi₂Se₃ by over half.", "The remaining notes are on the crystal's structure and ground state.", "The gap in r²SCAN is typically 20 to 30% too narrow, by our tests."], "caution": "Some of these results are doubtful; see the notes after them.", "values": {"sites": {"Sr": {"Vzz_1e21_V_per_m2": -4.7, "asymmetry": 0.44, "isotope": "87Sr", "quadrupole_coupling_size_MHz": 34.6, "highest_NQR_line_MHz": 5.68}, "Y": {"Vzz_1e21_V_per_m2": 1.12, "asymmetry": 0.06}, "Sb": {"Vzz_1e21_V_per_m2": 0.81, "asymmetry": 0.88, "Vzz_axis": "at 50° to its shortest bond (to O)", "isotope": "121Sb", "quadrupole_coupling_size_MHz": 10.7, "highest_NQR_line_MHz": 2.88}, "O1": {"Vzz_1e21_V_per_m2": 7.0, "asymmetry": 0.14, "isotope": "17O", "quadrupole_coupling_size_MHz": 4.33, "highest_NQR_line_MHz": 1.29}, "O2": {"Vzz_1e21_V_per_m2": 6.88, "asymmetry": 0.23, "isotope": "17O", "quadrupole_coupling_size_MHz": 4.26, "highest_NQR_line_MHz": 1.26}, "O3": {"Vzz_1e21_V_per_m2": 6.89, "asymmetry": 0.24, "isotope": "17O", "quadrupole_coupling_size_MHz": 4.26, "highest_NQR_line_MHz": 1.26}}}, "structure": {"cell": {"a": 5.814, "b": 5.865, "c": 10.07, "beta": 125.03}, "sites": [["Sr", "4e", 0.2581, 0.0331, 0.7504], ["Y", "2a", 0, 0, 0], ["Sb", "2d", 0.5, 0, 0.5], ["O", "4e", 0.1894, 0.0203, 0.2651], ["O", "4e", 0.2676, 0.7001, 0.0389], ["O", "4e", 0.3444, 0.2275, 0.0414]], "relaxed_in": "r²SCAN", "starting_structure": "a calculated one from the Materials Project"}, "ground_state": {"method": "r²SCAN", "program": "dft", "energy_above_hull_meV_per_atom": 0, "magnetic_order": "none"}, "notes_on_the_results": {"notes": ["By Löwdin's projections, Sb's p orbital along the axis of Vzz holds 0.59 electrons, and the two across it 0.60 each on average. These counts move charge from anions to cations, so they compare only between sites with like neighbours, and to about 0.03 electron. So small an imbalance says little about the gradient.", "Where the asymmetry is near 1, Vzz's sign and axis say little.", "The remaining notes are on the crystal's structure and ground state.", "Learned potentials relaxed some other structures of this formula and put them higher, and DFT didn't calculate them, so one may still be lower."]}, "run_times": {"this_property": ["r²SCAN single point with electric field gradients (20 atoms, 150 k-points): 11 s on 16 vCPUs (AMD EPYC).", "r²SCAN single point (20 atoms, 150 k-points): 12 s on 16 vCPUs (AMD EPYC).", "Together these used 6.1 vCPU-minutes."]}}